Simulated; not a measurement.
{"material": "amorphous Al₂O₃", "defect": "interstitial Cl", "method": "These results are calculated by density functional theory, in the hybrid HSE06 unless a key names another functional. The film is modelled by 6 periodic cells, with no surface, which were chosen from 8 for a low energy and a wide gap. First the learned potential PET-MAD-S 1.6 quenched them from the melt at about 60 K/ps, with springs to keep hot anions from pairing. r²SCAN then aged each by keeping whichever of over 100 local disturbances lowered it, and r²SCAN+rVV10 relaxed it to zero stress. Plain r²SCAN then relaxed its atoms once more. Each site is a random hollow of a cell. The film only relaxes about the defect, and isn't melted or annealed with it, so an impurity that was there during growth may be bonded otherwise. The search can move the defect by a bond or more, and to another place at each charge. Our plane-wave PAW DFT code relaxed each charge at fixed volume and spin, first in r²SCAN (500 eV) from distorted starts and from the neighbouring charges' structures, and then in HSE06 (450 eV) from the best of those, at the k-point (¼, ¼, ¼), with Γ too for the band edges. Spin–orbit coupling and zero-point motion are left out. Charged cells have Kumagai and Oba's correction, and vertical levels that of Gake et al., both in our own code, with the film's dielectric constants from perturbation theory in r²SCAN, at Γ in one to three of its cells.", "known_error": "In our tests, mostly on vacancies, H and main-group guests in oxides and nitrides, a site's thermodynamic level in HSE06 moved by 0.05 eV in VASP at the same structures (root mean square), by 0.2 in a cell four times as large, and by 0.2 with 60% more starts, which moved a mean of six sites by 0.1. Most hardly moved, and a few by 1 eV or more. Those starts moved HSE06's vertical levels by 0.4 eV, and formation energies in both HSE06 and r²SCAN by 0.2, apart from two sites in Si₃N₄. Where we compared them, HSE06's gaps of such cells lay from about 1.5 eV under measured ones (SiO₂ and AlN) to about 1 over (Nb₂O₅), so whether a level near an edge is in a real film's gap isn't settled.", "check_against_measurements": "In HSE06, eleven vertical levels in amorphous oxides were 0.9 eV from measured absorption, photoemission and detrapping energies (root mean square), which misses our bar of 0.6, though an absorption also has the attraction that these leave out. The error in a change was 1.2 eV, against 2.1 for predicting none. HSE06's thermodynamic levels in two silicate glasses failed against redox potentials in melts: under 80% of pairs were in order, and changes were worse than predicting none. A melt compensates each charge and these cells don't, and the errors follow the defect's charge, by about 1 eV for each unit.", "definitions": "A level is the Fermi level at which two relaxed charges are equal in energy, whatever barrier lies between them. A vertical level keeps the atoms of its first charge, and has no attraction between electron and hole. Each method's edges are its own highest filled and lowest empty levels of the same cell with nothing added. They can be tail states, and they and the film's own traps can lie on the miscoordinated atoms that a fast quench leaves. U is the level at which a charge gains an electron less that at which it loses one. It is given only at sites where every carrier is on or beside the defect, so its mean needn't be the difference of the mean levels. A carrier counts as spread if under about half of it lies in a sphere of 15 atoms' volume. So small a cell can't hold a shallow, hydrogen-like state. A state with no unpaired electron is spin-restricted. Each method has its own state of each charge, which is the lowest that it found, except that one with a spread carrier has to be 0.7 eV lower to count, and one with a carrier trapped elsewhere 0.5 eV. Charges that weren't tried can be lower, as the film itself can trap further carriers. A bond is any contact within 0.45 Å of the covalent radii's sum that no third atom bridges at over 80°. Formation energies have the Fermi level at the method's own valence edge, and exchange atoms with Cl₂ molecules. They leave out what the glass itself gained, where undoing the defect shows a gain. An atom's spin or share is that in its Voronoi cell.", "charges_tried": ["+1", "0", "−1"], "site": "1 of 6", "place_angstrom": [6.34, 7.14, 4.26], "the_host_cells_atoms_by_number_of_bonds_in_r2scan": {"Al": {"4": 16, "5": 25, "6": 3}, "O": {"3": 57, "4": 9}}, "structure_before_relaxing_made_from_the_r2scan_host": {"lattice_angstrom": [[10.449, 0.259, -0.019], [0.262, 10.756, 0.165], [-0.018, 0.166, 10.526]], "positions_angstrom": {"Al1": [6.58, 10.98, 6.12], "Al2": [1.52, 3.31, 2.31], "Al3": [10.37, 10.93, 10.51], "Al4": [8.77, 9.14, 6.63], "Al5": [0.96, 8.06, 4.69], "Al6": [7.98, 6.15, 5.68], "Al7": [7.41, 5.79, 0.95], "Al8": [1.61, 1.05, 4.25], "Al9": [8.69, 9.91, 3.99], "Al10": [6.87, 8.11, 9.58], "Al11": [3.22, 6.97, 6.41], "Al12": [0.59, 3.12, 9.96], "Al13": [7.49, 10.69, 8.89], "Al14": [1.97, 8.17, 0.34], "Al15": [7.81, 3.78, 6.49], "Al16": [9.69, 1.61, 2.25], "Al17": [3.84, 7.44, 8.91], "Al18": [6.01, 8.2, 6.85], "Al19": [8.77, 5.45, 8.91], "Al20": [4.64, 2.1, 4.0], "Al21": [2.36, 0.94, 8.54], "Al22": [9.95, 7.95, 9.27], "Al23": [9.3, 7.01, 3.03], "Al24": [0.28, 5.63, 0.72], "Al25": [6.92, 1.86, 1.5], "Al26": [3.53, 3.02, 10.41], "Al27": [8.29, 2.46, 8.82], "Al28": [2.07, 0.73, 1.0], "Al29": [0.48, 2.52, 6.94], "Al30": [1.43, 8.69, 7.69], "Al31": [2.34, 6.33, 3.1], "Al32": [4.79, 7.46, 1.51], "Al33": [3.37, 9.71, 3.6], "Al34": [5.03, 2.28, 7.23], "Al35": [3.55, 10.23, 6.75], "Al36": [7.92, 4.07, 3.42], "Al37": [2.69, 4.0, 5.0], "Al38": [4.94, 5.2, 5.42], "Al39": [5.03, 4.35, 2.28], "Al40": [3.0, 4.25, 7.91], "Al41": [9.11, 1.53, 5.36], "Al42": [6.05, 3.78, 9.64], "Al43": [5.94, 10.16, 3.1], "Al44": [8.3, 9.64, 1.15], "O45": [1.94, 4.58, 3.37], "O46": [7.37, 9.26, 7.85], "O47": [2.87, 2.28, 4.47], "O48": [5.61, 1.81, 5.51], "O49": [8.24, 3.07, 4.85], "O50": [7.26, 5.09, 9.97], "O51": [0.45, 1.38, 5.6], "O52": [5.01, 6.96, 5.99], "O53": [10.07, 8.86, 7.75], "O54": [2.48, 8.13, 3.67], "O55": [6.75, 4.95, 2.36], "O56": [8.8, 0.74, 9.12], "O57": [8.7, 5.3, 7.07], "O58": [3.09, 5.77, 5.11], "O59": [8.58, 5.74, 4.06], "O60": [0.42, 1.44, 0.49], "O61": [3.13, 1.2, 10.1], "O62": [4.38, 0.35, 3.52], "O63": [6.9, 3.4, 7.97], "O64": [2.2, 10.81, 2.81], "O65": [1.96, 10.34, 7.85], "O66": [0.55, 2.14, 3.14], "O67": [9.4, 3.76, 9.33], "O68": [7.03, 10.84, 1.94], "O69": [7.63, 7.79, 6.01], "O70": [8.44, 10.92, 6.26], "O71": [6.68, 4.94, 5.61], "O72": [0.93, 1.95, 8.52], "O73": [2.21, 3.86, 9.5], "O74": [0.57, 3.97, 1.0], "O75": [9.1, 6.2, 1.45], "O76": [1.55, 7.63, 6.25], "O77": [3.39, 8.48, 7.52], "O78": [3.28, 6.01, 8.01], "O79": [5.64, 2.51, 2.51], "O80": [9.16, 0.23, 1.28], "O81": [1.66, 3.81, 6.61], "O82": [7.11, 9.7, 10.31], "O83": [8.29, 7.22, 9.16], "O84": [4.59, 4.06, 4.02], "O85": [6.38, 7.2, 0.72], "O86": [4.09, 6.06, 2.31], "O87": [1.51, 6.75, 1.33], "O88": [4.86, 3.98, 0.5], "O89": [5.26, 9.76, 6.36], "O90": [4.51, 3.19, 8.81], "O91": [9.11, 2.58, 7.05], "O92": [0.46, 6.75, 3.66], "O93": [5.56, 7.6, 8.55], "O94": [9.7, 9.16, 10.57], "O95": [8.35, 2.8, 2.16], "O96": [4.81, 8.87, 2.59], "O97": [3.57, 1.15, 7.28], "O98": [8.56, 8.64, 2.68], "O99": [4.19, 3.9, 6.51], "O100": [6.98, 2.36, 10.28], "O101": [3.71, 7.99, 10.61], "O102": [1.62, 10.07, 10.91], "O103": [6.21, 0.95, 7.76], "O104": [2.65, 10.26, 5.2], "O105": [9.19, 0.72, 3.74], "O106": [2.79, 2.45, 1.48], "O107": [7.01, 10.05, 4.48], "O108": [9.82, 9.03, 5.05], "O109": [10.35, 6.18, 9.54], "O110": [1.44, 7.9, 9.27], "Cl111": [6.34, 7.14, 4.26]}}, "gap_in_hse06_ev": 5.67, "gap_in_r2scan_ev": 4.57, "levels": [{"charges": "+1/0", "above_valence_edge_in_hse06_ev": 1.79, "below_conduction_edge_in_hse06_ev": 3.88, "above_valence_edge_in_r2scan_ev": 0.77}, {"charges": "0/−1", "above_valence_edge_in_hse06_ev": 1.43, "below_conduction_edge_in_hse06_ev": 4.24, "above_valence_edge_in_r2scan_ev": 0.66}, {"charges": "+1/−1", "above_valence_edge_in_hse06_ev": 1.61, "below_conduction_edge_in_hse06_ev": 4.06, "above_valence_edge_in_r2scan_ev": 0.71}], "vertical_levels": [{"from_charge": "+1", "to_charge": "0", "above_valence_edge_in_hse06_ev": 5.47, "below_conduction_edge_in_hse06_ev": 0.2}, {"from_charge": "0", "to_charge": "−1", "above_valence_edge_in_hse06_ev": 3.6, "below_conduction_edge_in_hse06_ev": 2.07}], "u_by_charge_in_hse06_ev": {"0": -0.36}, "states_in_hse06": [{"charge": "+1", "unpaired_electrons": 0, "carriers": "on or beside the defect", "lowest_of_the_charges_tried_at_fermi_levels": "below 1.61 eV", "formation_energy_in_hse06_ev": -0.01, "formation_energy_in_r2scan_ev": 0.63, "correction_included_in_hse06_ev": 0.41, "bonds_of_the_added_Cl": "O at 1.70 Å", "new_bonds_between_anions": ["O52–Cl111 at 1.70 Å"], "other_minima": [{"uncorrected_energy_over_this_in_hse06_ev": 1.19, "unpaired_electrons": 2, "carriers": "some trapped elsewhere in the film"}], "unpaired_electrons_tried_in_either_method": [0, 2], "starts": {"HSE06": 2, "r²SCAN": 25}, "largest_force_ev_per_angstrom": 0.008, "relaxed_positions_of_atoms_that_moved_over_0.15_angstrom": {"Al11": [3.11, 6.88, 6.49], "Al18": [6.15, 8.33, 7.01], "Al31": [2.24, 6.36, 2.91], "Al38": [4.94, 4.96, 5.45], "O58": [3.24, 5.68, 5.26], "Cl111": [5.18, 7.61, 4.48]}}, {"charge": "0", "unpaired_electrons": 1, "carriers": "on or beside the defect", "formation_energy_in_hse06_ev": 1.79, "formation_energy_in_r2scan_ev": 1.4, "bonds_of_the_added_Cl": "Al at 2.48 Å", "atoms_with_most_spin": [{"atom": "O52", "spin": 0.51, "from_the_added_atom_angstrom": 2.3, "bonds": "Al at 1.86, Al at 1.92, Al at 1.97 Å"}, {"atom": "Cl111", "spin": 0.42}], "other_minima": [{"uncorrected_energy_over_this_in_hse06_ev": 0.17, "unpaired_electrons": 1}], "unpaired_electrons_tried_in_either_method": [1], "starts": {"HSE06": 2, "r²SCAN": 22}, "largest_force_ev_per_angstrom": 0.019, "relaxed_positions_of_atoms_that_moved_over_0.15_angstrom": {"Al18": [6.11, 8.28, 6.98], "O52": [5.08, 6.9, 6.26], "O86": [3.98, 6.01, 2.18], "O96": [4.69, 9.01, 2.41], "Cl111": [5.79, 7.1, 4.12]}}, {"charge": "−1", "unpaired_electrons": 0, "lowest_of_the_charges_tried_at_fermi_levels": "above 1.61 eV", "formation_energy_in_hse06_ev": 3.22, "formation_energy_in_r2scan_ev": 2.06, "correction_included_in_hse06_ev": 0.06, "bonds_of_the_added_Cl": "Al at 2.47, Al at 2.52 Å", "unpaired_electrons_tried_in_either_method": [0], "starts": {"HSE06": 1, "r²SCAN": 14}, "largest_force_ev_per_angstrom": 0.013, "relaxed_positions_of_atoms_that_moved_over_0.15_angstrom": {"Al43": [5.9, 9.97, 3.13], "O96": [4.5, 9.09, 2.28], "O98": [8.76, 8.71, 2.65], "Cl111": [6.3, 7.51, 3.5]}}]}